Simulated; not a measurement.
{"material": "In₀.₆₂₅Al₀.₃₇₅P/ZnSe on GaAs(110)", "family": "junctions between semiconductors of different families", "design": {"substrate": "GaAs", "face": "110", "first": "In0.625Al0.375P", "second": "ZnSe"}, "junction": "In₀.₆₂₅Al₀.₃₇₅P/ZnSe on GaAs(110)", "substrate": "GaAs", "face": "110", "method": "VASP. Each layer is strained to the substrate's lattice and relaxed in r²SCAN+rVV10. Its band edges are HSE06's, plus the shift that spin–orbit coupling gives the valence edge in r²SCAN. A superlattice of the two, relaxed in r²SCAN, lines them up. An alloy's conduction edge is the centre of its lowest unfolded valley. Its valence edge comes from the centre of its cell's three top levels, split again by the standard three-band formula, with its parents' calculated splitting under this strain and the cell's own strength of spin–orbit coupling.", "check_against_measurements": {"summary": "Against 14 measured junctions between families, the barrier for holes missed by 0.38 eV on average and by up to 0.75. Ten have germanium or its tin alloy as one side, six of them from one laboratory, and all ten steps came out too large in size. Only two join a III–V to a II–VI, and both came out about 0.2 eV too small. The other two, with silicon and copper chloride, came out 0.6 eV too small, and silicon-rich layers were left out of these rules after that was seen. Ten were measured on (001), where the offset depends on the interface's make-up, and all were calculated on (110). Barriers for electrons missed by 0.34 on average, their changes were no better than predicting none, and the gaps weren't scored.", "properties": {"barrier for holes": {"bar": "missed, with values 0.38 eV off on average against a bar of 0.34, though its error in a change is 0.17 where predicting no change has 0.49", "least_change_taken_as_resolved": "0.65 eV"}}, "failed": {"barrier for electrons": "an error in a change of 0.34 eV, against a bar of 0.17 and 0.33 for predicting no change"}}, "limits": "The atoms are at rest and the interfaces abrupt. Each layer is taken as coherent and uniform, whether or not it could be grown so. This method's gaps are mostly too small, by up to about 0.3 eV in cubic III–V compounds, 0.5 in cubic II–VI ones and 0.9 in ZnO, so it can close a narrow gap that is really open. Real interfaces between families mix and dope each other, which is left out. Against the centre of the top levels in cells of 256 atoms, in r²SCAN without spin–orbit coupling, an alloy's valence edge was mostly within 0.04 eV, but up to 0.12 too low in alloys of very unlike anions, whose highest, partly localised level lay up to 0.18 above it. The small cell also mixes the valleys, so the conduction edge can lie 0.3 eV above the cell's lowest level, and is then uncertain by about 0.1.", "definition": "A barrier is the step in energy that a carrier meets in passing from the first layer into the second, as the mean of the superlattice's two interfaces. For electrons it is the second layer's conduction edge less the first's, and for holes the first layer's valence edge less the second's.", "barriers_eV": {"HSE06": {"electrons": -0.137, "holes": 0.485}, "HSE06 with spin–orbit coupling": {"electrons": -0.137, "holes": 0.377}}, "alignment_as_calculated": "of type II, with electrons in the second layer and holes in the first, whose edges lie 1.94 eV apart, though its smaller barrier is near enough to zero for the method's error to change the type", "first_layer": {"material": "In0.625Al0.375P", "cell": "one special quasirandom structure of 32 atoms", "unstrained_a_by_Vegards_law_A": 5.727, "mean_strain_in_plane_percent": -1.33, "strain_along_growth_axis_percent": 0.76, "mean_tensile_stress_in_plane_GPa": -1.9, "mean_bond_lengths_A": {"Al–P": 2.374, "In–P": 2.523}, "band_gap_eV": {"HSE06": 2.092, "HSE06 with spin–orbit coupling": 2.078}, "HSE06_valleys_above_conduction_edge_eV": {"X": [0.15, 0.15, 0.0], "Δ": [0.26, 0.26, 0.09], "Γ": [0.23], "L": [0.62, 0.61, 0.42, 0.42]}, "splitting_of_top_two_valence_bands_from_its_parents_under_this_strain_eV": 0.058, "small_cells_own_highest_level_above_the_valence_edge_eV": 0.038, "structure_before_relaxing": {"cell_A": [[7.992, 0.0, 0.0], [0.0, 11.302, 0.0], [0.0, 0.0, 8.164]], "symbols": ["In", "P", "In", "P", "In", "P", "In", "P", "In", "P", "In", "P", "Al", "P", "Al", "P", "In", "P", "In", "P", "Al", "P", "In", "P", "Al", "P", "In", "P", "Al", "P", "Al", "P"], "positions_A": [[0.0, 0.0, 1.021], [0.0, 1.413, 3.062], [1.998, 2.826, 3.062], [1.998, 4.238, 1.021], [0.0, 0.0, 5.103], [0.0, 1.413, 7.144], [1.998, 2.826, 7.144], [1.998, 4.238, 5.103], [0.0, 5.651, 1.021], [0.0, 7.064, 3.062], [1.998, 8.476, 3.062], [1.998, 9.889, 1.021], [0.0, 5.651, 5.103], [0.0, 7.064, 7.144], [1.998, 8.476, 7.144], [1.998, 9.889, 5.103], [3.996, 0.0, 1.021], [3.996, 1.413, 3.062], [5.994, 2.826, 3.062], [5.994, 4.238, 1.021], [3.996, 0.0, 5.103], [3.996, 1.413, 7.144], [5.994, 2.826, 7.144], [5.994, 4.238, 5.103], [3.996, 5.651, 1.021], [3.996, 7.064, 3.062], [5.994, 8.476, 3.062], [5.994, 9.889, 1.021], [3.996, 5.651, 5.103], [3.996, 7.064, 7.144], [5.994, 8.476, 7.144], [5.994, 9.889, 5.103]]}, "structure_after_relaxing": {"cell_A": [[7.992, 0.0, 0.0], [0.0, 11.302, 0.0], [0.0, 0.0, 8.161]], "symbols": ["In", "P", "In", "P", "In", "P", "In", "P", "In", "P", "In", "P", "Al", "P", "Al", "P", "In", "P", "In", "P", "Al", "P", "In", "P", "Al", "P", "In", "P", "Al", "P", "Al", "P"], "positions_A": [[-0.0, -0.046, 0.989], [-0.0, 1.399, 3.06], [2.035, 2.884, 3.099], [2.107, 4.322, 1.014], [-0.0, -0.045, 5.133], [-0.0, 1.457, 7.143], [2.036, 2.899, 7.106], [1.998, 4.437, 5.111], [0.0, 5.721, 0.977], [0.0, 6.993, 3.166], [2.036, 8.442, 3.097], [1.998, 9.732, 0.919], [0.0, 5.719, 5.13], [0.0, 7.164, 7.02], [2.031, 8.428, 7.108], [2.107, 9.85, 5.207], [3.996, -0.043, 0.988], [3.996, 1.284, 3.171], [5.957, 2.884, 3.099], [5.885, 4.322, 1.014], [3.996, -0.048, 5.132], [3.996, 1.339, 7.027], [5.956, 2.899, 7.106], [5.993, 4.437, 5.111], [3.996, 5.706, 0.988], [3.996, 6.877, 3.057], [5.955, 8.442, 3.097], [5.993, 9.732, 0.919], [3.996, 5.713, 5.127], [3.996, 7.049, 7.136], [5.961, 8.428, 7.108], [5.884, 9.85, 5.207]]}}, "second_layer": {"material": "ZnSe", "cell": "four atoms", "unstrained_a_by_Vegards_law_A": 5.647, "mean_strain_in_plane_percent": 0.07, "strain_along_growth_axis_percent": -0.04, "mean_tensile_stress_in_plane_GPa": 0.1, "mean_bond_lengths_A": {"Zn–Se": 2.446}, "band_gap_eV": {"HSE06": 2.44, "HSE06 with spin–orbit coupling": 2.318}, "HSE06_valleys_above_conduction_edge_eV": {"Γ": [-0.0], "L": [1.22, 1.22, 1.23, 1.23], "X": [1.39, 1.39, 1.39], "Δ": [1.51, 1.51, 1.51]}, "r2SCAN_splitting_of_top_two_valence_bands_eV": 0.003, "structure_before_relaxing": {"cell_A": [[3.996, 0.0, 0.0], [0.0, 5.651, 0.0], [0.0, 0.0, 3.991]], "symbols": ["Zn", "Se", "Zn", "Se"], "positions_A": [[0.0, 0.0, 0.998], [0.0, 1.413, 2.994], [1.998, 2.826, 2.994], [1.998, 4.238, 0.998]]}, "structure_after_relaxing": {"cell_A": [[3.996, 0.0, 0.0], [0.0, 5.651, 0.0], [0.0, 0.0, 3.991]], "symbols": ["Zn", "Se", "Zn", "Se"], "positions_A": [[0.0, 0.0, 0.998], [0.0, 1.413, 2.994], [1.998, 2.826, 2.994], [1.998, 4.238, 0.998]]}}, "superlattice_before_relaxing": {"cell_A": [[7.992, 0.0, 0.0], [0.0, 11.302, 0.0], [0.0, 0.0, 32.286]], "symbols": ["In", "P", "In", "P", "In", "P", "In", "P", "In", "P", "In", "P", "Al", "P", "Al", "P", "In", "P", "In", "P", "Al", "P", "In", "P", "Al", "P", "In", "P", "Al", "P", "Al", "P", "In", "P", "In", "P", "In", "P", "In", "P", "In", "P", "In", "P", "Al", "P", "Al", "P", "In", "P", "In", "P", "Al", "P", "In", "P", "Al", "P", "In", "P", "Al", "P", "Al", "P", "Zn", "Se", "Zn", "Se", "Zn", "Se", "Zn", "Se", "Zn", "Se", "Zn", "Se", "Zn", "Se", "Zn", "Se", "Zn", "Se", "Zn", "Se", "Zn", "Se", "Zn", "Se", "Zn", "Se", "Zn", "Se", "Zn", "Se", "Zn", "Se", "Zn", "Se", "Zn", "Se", "Zn", "Se", "Zn", "Se", "Zn", "Se", "Zn", "Se", "Zn", "Se", "Zn", "Se", "Zn", "Se", "Zn", "Se", "Zn", "Se", "Zn", "Se", "Zn", "Se", "Zn", "Se", "Zn", "Se", "Zn", "Se"], "positions_A": [[7.992, 11.256, 0.989], [7.992, 1.399, 3.06], [2.035, 2.884, 3.099], [2.107, 4.322, 1.014], [0.0, 11.257, 5.133], [7.992, 1.457, 7.143], [2.036, 2.899, 7.106], [1.998, 4.437, 5.111], [0.0, 5.721, 0.977], [0.0, 6.993, 3.166], [2.036, 8.442, 3.097], [1.998, 9.732, 0.919], [0.0, 5.719, 5.13], [0.0, 7.164, 7.02], [2.031, 8.428, 7.108], [2.107, 9.85, 5.207], [3.996, 11.259, 0.988], [3.996, 1.284, 3.171], [5.957, 2.884, 3.099], [5.885, 4.322, 1.014], [3.996, 11.254, 5.132], [3.996, 1.339, 7.027], [5.956, 2.899, 7.106], [5.993, 4.437, 5.111], [3.996, 5.706, 0.988], [3.996, 6.877, 3.057], [5.955, 8.442, 3.097], [5.993, 9.732, 0.919], [3.996, 5.713, 5.127], [3.996, 7.049, 7.136], [5.961, 8.428, 7.108], [5.884, 9.85, 5.207], [7.992, 11.256, 9.149], [7.992, 1.399, 11.221], [2.035, 2.884, 11.26], [2.107, 4.322, 9.175], [0.0, 11.257, 13.294], [7.992, 1.457, 15.303], [2.036, 2.899, 15.267], [1.998, 4.437, 13.272], [0.0, 5.721, 9.138], [0.0, 6.993, 11.326], [2.036, 8.442, 11.257], [1.998, 9.732, 9.08], [0.0, 5.719, 13.291], [0.0, 7.164, 15.181], [2.031, 8.428, 15.268], [2.107, 9.85, 13.368], [3.996, 11.259, 9.149], [3.996, 1.284, 11.331], [5.957, 2.884, 11.26], [5.885, 4.322, 9.175], [3.996, 11.254, 13.293], [3.996, 1.339, 15.187], [5.956, 2.899, 15.267], [5.993, 4.437, 13.272], [3.996, 5.706, 9.149], [3.996, 6.877, 11.218], [5.955, 8.442, 11.257], [5.993, 9.732, 9.08], [3.996, 5.713, 13.287], [3.996, 7.049, 15.297], [5.961, 8.428, 15.268], [5.884, 9.85, 13.368], [0.0, 0.0, 17.319], [0.0, 1.413, 19.315], [1.998, 2.826, 19.315], [1.998, 4.238, 17.319], [0.0, 0.0, 21.31], [0.0, 1.413, 23.306], [1.998, 2.826, 23.306], [1.998, 4.238, 21.31], [0.0, 0.0, 25.302], [0.0, 1.413, 27.297], [1.998, 2.826, 27.297], [1.998, 4.238, 25.302], [0.0, 0.0, 29.293], [0.0, 1.413, 31.289], [1.998, 2.826, 31.289], [1.998, 4.238, 29.293], [0.0, 5.651, 17.319], [0.0, 7.064, 19.315], [1.998, 8.476, 19.315], [1.998, 9.889, 17.319], [0.0, 5.651, 21.31], [0.0, 7.064, 23.306], [1.998, 8.476, 23.306], [1.998, 9.889, 21.31], [0.0, 5.651, 25.302], [0.0, 7.064, 27.297], [1.998, 8.476, 27.297], [1.998, 9.889, 25.302], [0.0, 5.651, 29.293], [0.0, 7.064, 31.289], [1.998, 8.476, 31.289], [1.998, 9.889, 29.293], [3.996, 0.0, 17.319], [3.996, 1.413, 19.315], [5.994, 2.826, 19.315], [5.994, 4.238, 17.319], [3.996, 0.0, 21.31], [3.996, 1.413, 23.306], [5.994, 2.826, 23.306], [5.994, 4.238, 21.31], [3.996, 0.0, 25.302], [3.996, 1.413, 27.297], [5.994, 2.826, 27.297], [5.994, 4.238, 25.302], [3.996, 0.0, 29.293], [3.996, 1.413, 31.289], [5.994, 2.826, 31.289], [5.994, 4.238, 29.293], [3.996, 5.651, 17.319], [3.996, 7.064, 19.315], [5.994, 8.476, 19.315], [5.994, 9.889, 17.319], [3.996, 5.651, 21.31], [3.996, 7.064, 23.306], [5.994, 8.476, 23.306], [5.994, 9.889, 21.31], [3.996, 5.651, 25.302], [3.996, 7.064, 27.297], [5.994, 8.476, 27.297], [5.994, 9.889, 25.302], [3.996, 5.651, 29.293], [3.996, 7.064, 31.289], [5.994, 8.476, 31.289], [5.994, 9.889, 29.293]]}, "superlattice_after_relaxing": {"cell_A": [[7.992, 0.0, 0.0], [0.0, 11.302, 0.0], [0.0, 0.0, 32.286]], "symbols": ["In", "P", "In", "P", "In", "P", "In", "P", "In", "P", "In", "P", "Al", "P", "Al", "P", "In", "P", "In", "P", "Al", "P", "In", "P", "Al", "P", "In", "P", "Al", "P", "Al", "P", "In", "P", "In", "P", "In", "P", "In", "P", "In", "P", "In", "P", "Al", "P", "Al", "P", "In", "P", "In", "P", "Al", "P", "In", "P", "Al", "P", "In", "P", "Al", "P", "Al", "P", "Zn", "Se", "Zn", "Se", "Zn", "Se", "Zn", "Se", "Zn", "Se", "Zn", "Se", "Zn", "Se", "Zn", "Se", "Zn", "Se", "Zn", "Se", "Zn", "Se", "Zn", "Se", "Zn", "Se", "Zn", "Se", "Zn", "Se", "Zn", "Se", "Zn", "Se", "Zn", "Se", "Zn", "Se", "Zn", "Se", "Zn", "Se", "Zn", "Se", "Zn", "Se", "Zn", "Se", "Zn", "Se", "Zn", "Se", "Zn", "Se", "Zn", "Se", "Zn", "Se", "Zn", "Se", "Zn", "Se", "Zn", "Se"], "positions_A": [[7.992, 11.275, 1.084], [7.992, 1.45, 3.11], [2.038, 2.924, 3.111], [2.11, 4.227, 0.943], [0.0, 11.259, 5.154], [7.992, 1.463, 7.162], [2.034, 2.91, 7.119], [1.998, 4.464, 5.133], [0.0, 5.58, 1.108], [0.0, 7.004, 3.189], [2.04, 8.457, 3.103], [2.0, 9.796, 0.967], [0.0, 5.747, 5.166], [0.0, 7.182, 7.059], [2.03, 8.445, 7.138], [2.108, 9.85, 5.23], [3.996, 11.272, 1.133], [3.996, 1.335, 3.261], [5.954, 2.924, 3.111], [5.882, 4.227, 0.943], [3.996, 11.258, 5.184], [3.996, 1.35, 7.069], [5.958, 2.91, 7.119], [5.994, 4.464, 5.133], [3.996, 5.599, 1.072], [3.996, 6.872, 3.071], [5.952, 8.457, 3.103], [5.992, 9.796, 0.967], [3.996, 5.737, 5.156], [3.996, 7.071, 7.16], [5.962, 8.445, 7.138], [5.884, 9.85, 5.23], [7.992, 11.274, 9.182], [7.992, 1.429, 11.248], [2.036, 2.911, 11.281], [2.108, 4.336, 9.19], [0.0, 11.293, 13.325], [7.992, 1.385, 15.409], [2.016, 2.828, 15.239], [1.998, 4.447, 13.313], [0.0, 5.732, 9.17], [0.0, 6.994, 11.363], [2.035, 8.448, 11.276], [1.998, 9.749, 9.108], [0.0, 5.739, 13.342], [-0.0, 7.148, 15.252], [2.015, 8.427, 15.226], [2.1, 9.88, 13.368], [3.996, 11.275, 9.192], [3.996, 1.308, 11.366], [5.956, 2.911, 11.281], [5.884, 4.336, 9.19], [3.996, 11.281, 13.33], [3.996, 1.304, 15.268], [5.976, 2.828, 15.239], [5.994, 4.447, 13.313], [3.996, 5.719, 9.159], [3.996, 6.882, 11.224], [5.957, 8.448, 11.276], [5.994, 9.749, 9.108], [3.996, 5.734, 13.297], [3.996, 7.109, 15.243], [5.976, 8.427, 15.226], [5.892, 9.88, 13.368], [-0.0, -0.009, 17.243], [-0.0, 1.374, 19.281], [1.998, 2.799, 19.296], [2.001, 4.345, 17.39], [-0.0, -0.007, 21.295], [-0.0, 1.399, 23.292], [2.0, 2.808, 23.293], [1.999, 4.21, 21.292], [-0.0, -0.026, 25.278], [0.0, 1.387, 27.272], [1.998, 2.802, 27.272], [1.999, 4.226, 25.282], [0.0, -0.03, 29.266], [0.0, 1.483, 31.202], [2.021, 2.901, 31.332], [1.997, 4.222, 29.259], [-0.0, 5.796, 17.167], [-0.0, 7.053, 19.292], [1.998, 8.447, 19.303], [2.001, 9.816, 17.256], [-0.0, 5.624, 21.274], [-0.0, 7.047, 23.267], [2.0, 8.461, 23.27], [1.998, 9.885, 21.277], [-0.0, 5.64, 25.27], [0.0, 7.056, 27.261], [2.0, 8.464, 27.283], [2.0, 9.867, 25.275], [0.0, 5.624, 29.24], [0.0, 7.084, 31.207], [2.011, 8.497, 31.342], [2.002, 9.858, 29.289], [3.996, -0.0, 17.18], [3.996, 1.373, 19.234], [5.994, 2.799, 19.296], [5.99, 4.345, 17.39], [3.996, -0.005, 21.258], [3.996, 1.393, 23.27], [5.991, 2.808, 23.293], [5.992, 4.21, 21.292], [3.996, -0.021, 25.268], [3.996, 1.39, 27.266], [5.994, 2.802, 27.272], [5.993, 4.226, 25.282], [3.996, -0.035, 29.254], [3.996, 1.436, 31.212], [5.971, 2.901, 31.332], [5.994, 4.222, 29.259], [3.996, 5.791, 17.178], [3.996, 7.056, 19.297], [5.993, 8.447, 19.303], [5.991, 9.816, 17.256], [3.996, 5.626, 21.282], [3.996, 7.044, 23.281], [5.992, 8.461, 23.27], [5.993, 9.885, 21.277], [3.996, 5.641, 25.288], [3.996, 7.051, 27.296], [5.992, 8.464, 27.283], [5.992, 9.867, 25.275], [3.996, 5.619, 29.282], [3.996, 7.005, 31.334], [5.981, 8.497, 31.342], [5.99, 9.858, 29.289]]}, "run_times": ["r²SCAN+rVV10 relaxation of a strained layer in VASP, 2 runs (4 to 32 atoms): 47 to 1,028 s each on 16 vCPUs (AMD EPYC, Intel Xeon).", "r²SCAN and HSE06 levels of a strained layer in VASP, 2 runs (4 to 32 atoms): 163 to 678 s each on 16 vCPUs (AMD EPYC).", "r²SCAN levels of a strained layer, without and with spin–orbit coupling, in VASP, 2 runs (4 to 32 atoms): 51 to 268 s each on 16 vCPUs (AMD EPYC).", "r²SCAN relaxation of the superlattice in VASP (128 atoms): 3,928 s on 60 vCPUs (Intel Xeon)."]}